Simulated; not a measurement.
{"formula": "Mg2Pd6Te", "space_group": "P-62m", "property": "electric field gradients and quadrupole couplings", "method": {"name": "r²SCAN", "program": "our DFT code", "known_error": "In our tests on 74 crystals, 83 quadrupole couplings of various elements lay typically 10% from the measured ones, and within 25% four times in five, though small ones can be far off."}, "notes": ["The gradients are for atoms at rest. Vzz is the tensor's principal value of largest size. A coupling is the size of eQVzz/h, for the isotope's tabulated quadrupole moment Q (Stone, IAEA, INDC(NDS)-0833, 2021). A site's number counts its element's sites in the structure's order.", "Spin–orbit coupling is left out, which can move the gradients at and beside Te. In our tests it moved some heavy elements' by next to nothing, and Bi's in Bi₂Se₃ by over half."], "caution": "Some of these results are doubtful; see the notes after them.", "structure": {"cell": {"a": 7.458, "c": 3.036}, "sites": [["Mg", "2c", "1/3", "2/3", 0], ["Pd", "3f", 0.3008, 0, 0], ["Pd", "3g", 0.6245, 0, 0.5], ["Te", "1b", 0, 0, 0.5]], "relaxed_in": "r²SCAN", "starting_structure": "a calculated one from the Alexandria database"}, "values": {"sites": {"Mg": {"Vzz_1e21_V_per_m2": 1.31, "asymmetry": 0.0, "Vzz_axis": "along c", "isotope": "25Mg", "quadrupole_coupling_size_MHz": 6.32, "highest_NQR_line_MHz": 1.9}, "Pd1": {"Vzz_1e21_V_per_m2": -2.63, "asymmetry": 0.33, "isotope": "105Pd", "quadrupole_coupling_size_MHz": 42.0, "highest_NQR_line_MHz": 12.3}, "Pd2": {"Vzz_1e21_V_per_m2": 3.38, "asymmetry": 0.36, "isotope": "105Pd", "quadrupole_coupling_size_MHz": 54.0, "highest_NQR_line_MHz": 15.8}, "Te": {"Vzz_1e21_V_per_m2": 8.72, "asymmetry": 0.0}}}, "ground_state": {"method": "r²SCAN", "program": "our DFT code", "energy_above_hull_meV_per_atom": 102, "magnetic_order": "none"}, "notes_on_the_results": {"notes": ["The gradient at Pd1 and Pd2 is what is left of large parts that cancel. In our repeats of gradients over 0.3 × 10²¹ V/m² that passed our other checks, our DFT code's and VASP's sizes differed by over a quarter at 3 of 36 sites of Pd and 12 of 55 of Pt.", "At Pd1, Pd2 and Te, a coarser mesh of k-points may change the gradient by up to a quarter, or by 0.04 × 10²¹ V/m² where it is small."]}, "run_times": {"this_property": ["Our DFT code, r²SCAN single point with electric field gradients (9 atoms, 3,267 k-points): 12 s on 16 vCPUs (AMD EPYC).", "Our DFT code, r²SCAN single point with electric field gradients (9 atoms, 1,701 k-points): 54 s on 4 vCPUs (Intel Xeon).", "Together these used 6.8 vCPU-minutes."]}}